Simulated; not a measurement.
{"series": "CH3C(O)2CHC(C)O* → CH3C(O)2CHCO* + C*, on the clean faces of conductors", "what_changes": "the face", "about": "These values are gathered from the members' own records, and the series may have further members that aren't given here. A pair of members is compared in the methods that have both. The methods disagree on it if two put it in opposite orders, each by more than any stated margin, and it's otherwise too close to tell if one is within that margin. Signs are counted likewise. A percentage is null where the mean size is within the margin. Agreement between methods doesn't show that they're right.", "quantities": [{"quantity": "the reaction's energy, in eV", "methods_and_checks": ["Plane-wave PAW DFT. rev-vdW-DF2 made the structures and vibrations, from starts that learned potentials proposed, and r²SCAN+rVV10, optB88-vdW and RPBE are single points on those structures. optB88-vdW is close kin to rev-vdW-DF2, so their agreement shows little, and RPBE has no dispersion, so it binds large fragments too weakly. A star marks what is adsorbed. Each fragment is alone in its cell on a clean face, where a film that grows is crowded and rough. Energies are electronic, with no zero-point energy unless they say so. Against 9 binding energies of H, O and small molecules on Ru, Rh and Ir, derived from measurements, the mean absolute error was 0.33 eV (29% of the mean size) in rev-vdW-DF2, 0.49 (43%) in r²SCAN+rVV10, 0.33 (29%) in optB88-vdW and 0.29 (25%) in RPBE. In rev-vdW-DF2, all of them were too strong. RPBE's error is mostly that of NH₃ and two alkanes, which it binds too weakly or not at all. In rev-vdW-DF2, 7 differences between them of over 0.2 eV (0.61 on average) were 25% off, and 100% had the right sign. So rev-vdW-DF2 missed our pass mark (0.2 eV and 25%, with differences under 50% off and 85% right in sign). Trends between faces are barely tested. No measured case had a halogen, a precursor or a large ligand, or was on Mo or a compound."], "members": [{"member": "Ir(100)", "rev-vdW-DF2": -0.73, "r²SCAN+rVV10": -0.97, "optB88-vdW": -0.65, "RPBE": -0.44}, {"member": "Rh(100)", "rev-vdW-DF2": -1.08, "r²SCAN+rVV10": -1.29, "optB88-vdW": -1.0, "RPBE": -0.83}], "agreement": {"margin": 0.05, "all methods but RPBE": {"on_each_member's_sign": {"agree": 2, "disagree": 0}, "on_each_pair's_order": {"agree": 1, "disagree": 0}}, "all methods": {"on_each_member's_sign": {"agree": 2, "disagree": 0}, "on_each_pair's_order": {"agree": 1, "disagree": 0}}, "r²SCAN+rVV10 against rev-vdW-DF2": {"on_each_member's_sign": {"agree": 2, "disagree": 0}, "on_each_pair's_order": {"agree": 1, "disagree": 0}, "mean_difference": -0.225, "mean_absolute_difference_as_percent_of_the_mean_size": 24.9, "mean_absolute_difference_in_changes_between_members_as_percent_of_their_mean_size": 8.6}, "optB88-vdW against rev-vdW-DF2": {"on_each_member's_sign": {"agree": 2, "disagree": 0}, "on_each_pair's_order": {"agree": 1, "disagree": 0}, "mean_difference": 0.08, "mean_absolute_difference_as_percent_of_the_mean_size": 8.8, "mean_absolute_difference_in_changes_between_members_as_percent_of_their_mean_size": 0.0}, "RPBE against rev-vdW-DF2": {"on_each_member's_sign": {"agree": 2, "disagree": 0}, "on_each_pair's_order": {"agree": 1, "disagree": 0}, "mean_difference": 0.27, "mean_absolute_difference_as_percent_of_the_mean_size": 29.8, "mean_absolute_difference_in_changes_between_members_as_percent_of_their_mean_size": 11.4}}}, {"quantity": "the barrier, as the rise from the reactants to the highest of them, the top and the products, in eV", "methods_and_checks": ["Plane-wave PAW DFT. rev-vdW-DF2 made the structures and vibrations, from starts that learned potentials proposed, and r²SCAN+rVV10, optB88-vdW and RPBE are single points on those structures. optB88-vdW is close kin to rev-vdW-DF2, so their agreement shows little, and RPBE has no dispersion, so it binds large fragments too weakly. A star marks what is adsorbed. Each fragment is alone in its cell on a clean face, where a film that grows is crowded and rough. Energies are electronic, with no zero-point energy unless they say so. Against 15 barriers of small molecules on Ru, Rh, Ir and NiAl, derived from measurements (three are those of functionals that match molecular beams, one of them RPBE), the mean absolute error was 0.41 eV (46% of the mean size) in rev-vdW-DF2, 0.50 (55%) in r²SCAN+rVV10, 0.35 (39%) in optB88-vdW and 0.16 (18%) in RPBE. On average rev-vdW-DF2 put the 7 from the gas 0.56 eV (77%) too low, the 5 splittings on the surface 0.29 eV (31%) too low and the 3 recombinations 0.28 eV (22%) too high. In rev-vdW-DF2, 29 differences between them of over 0.2 eV (0.87 on average) were 58% off, and 86% had the right sign. So rev-vdW-DF2 missed our pass mark (0.2 eV and 25%, with differences under 50% off and 85% right in sign). RPBE met it. Trends between faces are barely tested. No measured case had a halogen, a precursor or a large ligand, or was on Mo or a silicide."], "members": [{"member": "Ir(100)", "rev-vdW-DF2": 1.04, "r²SCAN+rVV10": 1.06, "optB88-vdW": 1.03, "RPBE": 1.02}, {"member": "Rh(100)", "rev-vdW-DF2": 0.84, "r²SCAN+rVV10": 0.9, "optB88-vdW": 0.88, "RPBE": 0.85}], "agreement": {"margin": 0.05, "all methods but RPBE": {"on_each_member's_sign": {"agree": 2, "disagree": 0}, "on_each_pair's_order": {"agree": 1, "disagree": 0}}, "all methods": {"on_each_member's_sign": {"agree": 2, "disagree": 0}, "on_each_pair's_order": {"agree": 1, "disagree": 0}}, "r²SCAN+rVV10 against rev-vdW-DF2": {"on_each_member's_sign": {"agree": 2, "disagree": 0}, "on_each_pair's_order": {"agree": 1, "disagree": 0}, "mean_difference": 0.04, "mean_absolute_difference_as_percent_of_the_mean_size": 4.3, "mean_absolute_difference_in_changes_between_members_as_percent_of_their_mean_size": 20.0}, "optB88-vdW against rev-vdW-DF2": {"on_each_member's_sign": {"agree": 2, "disagree": 0}, "on_each_pair's_order": {"agree": 1, "disagree": 0}, "mean_difference": 0.015, "mean_absolute_difference_as_percent_of_the_mean_size": 2.7, "mean_absolute_difference_in_changes_between_members_as_percent_of_their_mean_size": 25.0}, "RPBE against rev-vdW-DF2": {"on_each_member's_sign": {"agree": 2, "disagree": 0}, "on_each_pair's_order": {"agree": 1, "disagree": 0}, "mean_difference": -0.005, "mean_absolute_difference_as_percent_of_the_mean_size": 1.6, "mean_absolute_difference_in_changes_between_members_as_percent_of_their_mean_size": 15.0}}}]}